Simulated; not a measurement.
{"formula": "V3Cr3Si2", "space_group": "R32", "property": "electric field gradients and quadrupole couplings", "method": {"name": "r²SCAN", "program": "dft", "known_error": "In our tests on 74 crystals, 83 quadrupole couplings of various elements lay typically 10% from the measured ones, and within 25% four times in five, though small ones can be far off."}, "notes": ["The gradients are for atoms at rest. Vzz is the tensor's principal value of largest size. A coupling is the size of eQVzz/h, for the isotope's tabulated quadrupole moment Q (Stone, IAEA, INDC(NDS)-0833, 2021).", "The remaining notes are on the crystal's structure and ground state.", "r²SCAN puts the magnetic metals Cr, Fe and Co too low in energy beside many of their compounds, so one that has been made can seem unstable, most of all where that element is among its competing phases."], "caution": "Some of these results are doubtful; see the notes after them.", "values": {"sites": {"V": {"Vzz_1e21_V_per_m2": 1.82, "asymmetry": 0.04, "Vzz_axis": "at 13° to its shortest bond (to Cr)", "isotope": "51V", "quadrupole_coupling_size_MHz": 2.29, "highest_NQR_line_MHz": 0.491}, "Cr": {"Vzz_1e21_V_per_m2": 2.13, "asymmetry": 0.0, "isotope": "53Cr", "quadrupole_coupling_size_MHz": 7.71, "highest_NQR_line_MHz": 3.85}, "Si": {"Vzz_1e21_V_per_m2": 0.02}}}, "structure": {"cell": {"a": 6.46, "c": 7.923}, "sites": [["V", "9d", 0.7499, 0, 0], ["Cr", "9e", 0.2499, 0, 0.5], ["Si", "6c", 0, 0, 0.2509]], "relaxed_in": "r²SCAN", "starting_structure": "a calculated one from the Materials Project"}, "ground_state": {"method": "r²SCAN", "program": "dft", "energy_above_hull_meV_per_atom": 5, "magnetic_order": "none"}, "notes_on_the_results": {"notes": ["Among the atoms of V, Vzz lies along 3 different directions.", "By Löwdin's projections, V's d orbitals hold 4.04 electrons, and dxy + dx²−y² − (dxz + dyz)/2 − dz² is 0.00, with z along the axis of Vzz. These counts move charge from anions to cations, so they compare only between sites with like neighbours, and to about 0.03 electron. A positive imbalance makes Vzz more positive, but uneven p orbitals, which aren't counted, often outweigh it.", "At Cr and Si, a coarser mesh of k-points may change the gradient by up to a quarter, or by 0.04 × 10²¹ V/m² where it is small.", "At Si the asymmetry comes out as 0.00. Only Vzz is given as a value, and it shows only that the gradient is near zero, since in a metal so small a one may be mostly the k-mesh's noise."]}, "run_times": {"this_property": ["r²SCAN single point with electric field gradients (8 atoms, 4,394 k-points): 19 s on 16 vCPUs (AMD EPYC).", "r²SCAN single point with electric field gradients (8 atoms, 2,048 k-points): 35 s on 4 vCPUs (AMD EPYC).", "r²SCAN single point (8 atoms, 1,024 k-points): 30 s on 4 vCPUs (AMD EPYC).", "Together these used 9.4 vCPU-minutes."]}}